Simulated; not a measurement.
{"property": "migration barrier, by several methods", "host": "ZnTe", "host_structure": "zinc-blende", "defect": "interstitial Fe", "charge": 0, "unpaired_electrons": 2, "definition": "The highest point of the lowest path that was found on which the guest can travel without end in at least one direction, counted from the defect's lowest form (a form is a relaxed local minimum), at a fixed charge and spin. As for diffusion in equilibrium, the path needn't pass through that form, though a guest that starts there has to get out of it first. The guest may take a host atom's site while that atom stays beside it (within 3.3 Å for the lowest form, unless the path has a lower one, and about 4.7 Å on the way, or 0.3 Å more in the larger cell). It leaves out the energy to form the defect, and any trapping at others. That path is r²SCAN's, for travel in all three dimensions. A rough first look in r²SCAN tried the charges +3, +2, +1 and 0. This one was taken as the lowest of those over part of the gap. It needn't be the stable one at a given Fermi level.", "in_every_method": "The structures are r²SCAN's, in fixed supercells on the host's r²SCAN lattice, and the other methods' values are at those. A method shares the doubts of those that it builds on. There is no zero-point, thermal or spin–orbit term, and the two functionals have no added dispersion term. The number of unpaired electrons is held.", "check_against_measurements": "Only the two functionals were set against measurements of anything like this defect. The search can miss a lower form or path, which no later method would mend, and a measured barrier can include trapping or be along a harder direction.", "methods": [{"method": "r²SCAN", "program": "dft", "how": "Plane-wave PAW DFT, on the host's r²SCAN lattice, with the supercell fixed and all atoms free. Forms were relaxed from many starts and joined by climbing-image elastic bands, in r²SCAN at 420 eV, in 64 sites with 2×2×2 k-points. The search then went on from its low forms and hops in 128 sites with one mean-value k-point. In all it took 156 relaxations and 63 bands in r²SCAN. r²SCAN's barrier is from single points on the deciding structures, at 520 eV with 2×2×2 k-points. Those runs were made earlier, and aren't among the times below.", "known_error": "It missed 10 loosely measured barriers of interstitials, most in nitrides, by 0.43 eV on average (at worst 1.15 too low).", "doubts": ["Some of these results are doubtful; see the notes after them."], "barrier_eV": 0.47, "notes_on_the_results": {"doubts": ["The search reached its limit of time before it had tried every likely hop, so a lower path is likelier than usual.", "By HSE06's final energies the form with 4 unpaired electrons is 0.06 eV lower, but its own barrier failed a test. So this barrier may be an excited spin's. That was in the earlier runs, in which HSE06 also relaxed the structures."]}}, {"method": "HSE06", "program": "dft", "how": "r²SCAN's value, plus the change from r²SCAN to HSE06 in self-consistent single points, in 64 sites at 520 eV with 2×2×2 k-points.", "known_error": "With its own structures it did about as well as r²SCAN on those.", "barrier_eV": 0.74}, {"method": "RPA+ on r²SCAN's orbitals", "program": "dft", "how": "r²SCAN's value, plus the change from r²SCAN to exact exchange with random-phase correlation and a local short-range correction, evaluated once on r²SCAN's orbitals. That is for the whole cell of 64 sites at 500 eV, without the cores' correlation, at the one k-point (½, ½, 0).", "known_error": "It wasn't checked on this sort of defect, and was no nearer than r²SCAN to other guests' measured barriers. Another k-point moved its change by up to 0.24 eV in a test with a small gap, and by 0.03 or less in four others.", "barrier_eV": 0.51, "each_run_with_its_scf": ["72.1 minutes on 60 vCPUs, with 40 GiB", "71.1 minutes on 60 vCPUs, with 40 GiB"]}, {"method": "RPA+ on HSE06's orbitals", "program": "dft", "how": "HSE06's value, plus the change from HSE06 to exact exchange with random-phase correlation and a local short-range correction, evaluated once on HSE06's orbitals. That is for the whole cell of 64 sites at 500 eV, without the cores' correlation, at the one k-point (½, ½, 0).", "known_error": "It wasn't checked on this sort of defect, and was no nearer than r²SCAN to other guests' measured barriers. Other k-points moved its change by up to 0.05 eV in five hops in Si and Ge.", "barrier_eV": 0.51, "each_run_with_its_scf": ["99.1 minutes on 60 vCPUs, with 58 GiB", "86.0 minutes on 60 vCPUs, with 58 GiB"]}, {"method": "CCSD(T) embedded in RPA+", "program": "dft", "how": "The value in RPA+ on HSE06's orbitals, plus the change when coupled cluster with singles, doubles and perturbative triples replaces it for a region around the defect, in the same cell and at the same k-point. It keeps about 8 to 11 virtual natural orbitals for each occupied one, with an MP2 correction for more. The rest of the crystal stays in RPA+.", "known_error": "It wasn't checked on this sort of defect, and was no nearer than r²SCAN to other guests' measured barriers. A larger region or more virtual orbitals moved it by up to 0.03 eV in five simple closed-shell hops.", "why_null": "It wasn't run, since a region of whole shells, with all the nearest neighbours of the atoms that change, would have over about 33 occupied orbitals, the limit that was set for these machines' memory.", "barrier_eV": null}], "structures": {"about": "r²SCAN's places in the smaller cell, in Å, of the atoms near the change, at the minimum and then at the saddle, where like atoms are paired by nearness. The saddle needn't lie beside the minimum, so the arrows needn't show a single hop, and an atom's periodic image may be nearer to the guest than the place that is shown.", "unit_cell_ang": [[6.114, 0.0, 0.0], [0.0, 6.114, 0.0], [0.0, 0.0, 6.114]], "supercell_ang": [[0.0, 0.0, 12.228], [12.228, 0.0, 0.0], [0.0, 12.228, 0.0]], "atoms": ["Fe 0.00 0.00 0.00 → -0.23 -2.39 -0.47", "Zn -1.35 -1.40 1.37 → 0.03 0.07 -0.22", "Te -1.41 -1.41 -1.70 → -1.72 -1.17 -1.97", "Te -1.41 1.70 1.41 → -1.39 1.64 1.39", "Te 1.70 -1.41 1.41 → 1.65 -1.53 1.40", "Zn 0.12 -2.93 -3.21 → 0.08 -2.85 -3.05", "Zn -2.99 -2.99 -0.30 → -2.80 -2.85 -0.17", "Te 1.53 1.53 -1.53 → 1.64 1.64 -1.64", "Zn 0.31 -2.99 3.00 → 0.16 -2.98 3.02", "Zn -2.98 0.29 2.98 → -2.93 0.12 2.92", "Te -1.39 -4.42 1.40 → -1.32 -4.47 1.41", "Te 1.66 -4.44 -1.67 → 1.65 -4.47 -1.57", "Te -1.39 -1.39 4.43 → -1.40 -1.41 4.46", "Te -4.42 -1.39 1.39 → -4.43 -1.42 1.39"]}, "run_times": ["r²SCAN single point, in the DFT code, 2 runs (65 atoms): 125 to 127 s each on 16 vCPUs (AMD EPYC).", "HSE06 single point, in the DFT code, 2 runs (65 atoms): 889 to 2,096 s each on 16 vCPUs (AMD EPYC).", "RPA+ single point on r²SCAN's orbitals, in the DFT code, 2 runs (65 atoms): 4,268 to 4,328 s each on 60 vCPUs (Intel Xeon).", "RPA+ single point on HSE06's orbitals, in the DFT code, 2 runs (65 atoms): 5,162 to 5,949 s each on 60 vCPUs (Intel Xeon)."]}